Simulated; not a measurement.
{"film": "amorphous In–Ga–Zn oxide (In:Ga:Zn = 1:1:2)", "defect": "an oxygen vacancy", "method": "Plane-wave PAW DFT in VASP 6.6.1, with the potentials In_d, Ga_d_GW, Zn, O and H, at 450 eV, in a periodic amorphous cell of about 72 metal atoms, made self-consistent at the one k-point (¼, ¼, ¼). Each run begins with a rough one in PBEsol, which in a charged cell gives a BRMIX warning, as it starts from neutral atoms. Every run is a single point at a structure that r²SCAN relaxed in our DFT code, in a cell that a learned potential had quenched. A defect's structure is a minimum from a search about one site. It needn't be the lowest there, nor its charge the stable one. The cell has one defect for about 100 O, and a uniform background cancels any charge. Its O are matched to the perfect film's by the least movement, which also names any vacant site, and a distance from the defect is from the nearest of that site and its H. r²SCAN and LAK are meta-GGAs, and HSE06 is a screened hybrid. A quadrupole coupling, as NMR sees it, is C_Q = eQV_zz/h, where V_zz is the largest principal value in size of the electric field gradient at the nucleus, with the atoms at rest and no spin. η is that tensor's asymmetry, from 0 to 1, and near 1 the sign of C_Q means little. Q is 2.85783 for ²H, −25.58 for ¹⁷O, 772 for ¹¹⁵In, 107 for ⁷¹Ga and 122 for ⁶⁷Zn, in mb (Pyykkö, Mol. Phys. 116, 1328, 2018), the last good to 8%. The cores are frozen, so their polarisation is left out. The atoms described are any H, any hydroxyl's O, the nearest metal to any H on metal and, where electrons are trapped, the nearby metal or pair of metals whose spheres gain most s electrons in r²SCAN. Beside an H, those must also match the metals that hold the electrons in our DFT code. If that leaves no O or no metal, the most changed one is added, which is that within 4 Å whose 1s level the defect moves most, up or down. In, Ga and Zn count as bonded to O within 2.65, 2.35 and 2.5 Å, and to H within 2.45, 2.2 and 2.25, and H to O within 1.3.", "film's_making": "The film is modelled by 8 cubic, periodic and stoichiometric cells of 162 atoms, with no surface and no hydrogen of their own. A learned potential cooled each from a melt, at 30 K/ps from 1,900 to 700 K, at no pressure. Most compositions were cooled more slowly, but those like this one then tend to crystallise. r²SCAN relaxed the cells to zero pressure, though a cube keeps a shear stress of about 1 GPa, and aged them: it put a vacancy (neutral, and +2) or a proton at each O, or a hydride beside each metal atom, relaxed, undid that and relaxed again, and kept any form that was over 0.04 eV lower with no O–O or metal–metal bond. A wider search can still find lower ones. A sputtered or ALD film isn't made so, and its structure may differ.", "known_errors": "Against PySCF's r²SCAN with all electrons in 11 small molecules, the gradients at In, Ga and Zn were on average 10 to 12% too small with the usual potentials, and 2 to 4% with semicore ones, which free the next s and p shells. With either they were about 4% too small at O, and 3% too large at H. In four cells of amorphous InGaZnO₄, semicore potentials raised In's by 10%, Ga's by 9% and Zn's by 4%. No value here is corrected for that. In five defects' cells with the usual potentials, a cutoff of 600 eV or four k-points moved an element's in r²SCAN by under 1% on average. No larger cell was tried, and no second code has repeated a film.", "lab_check": "Against seven measured couplings of Zn, Ga and O in crystalline oxides and hydroxides, r²SCAN's median miss was 20%, which misses our bar of 15%, LAK's 20% and HSE06's 18%. r²SCAN's were 20 to 26% too small at three Ga, 43% at the one Zn, and up to 17% too large at three O. With semicore potentials, which we tried afterwards, its median miss was 18%. We found none at In or H, or in a film.", "series": "Quadrupole couplings: oxygen vacancies in amorphous In–Ga–Zn oxide (In:Ga:Zn = 1:1:2)", "cell": {"name": "cell 5, site 79", "atoms_with_no_defect": "In18 Ga18 Zn36 O90", "side_Å": 12.83, "film's_density_g/cm³": 5.67}, "charge": "+2", "metals_about_the_vacant_site_in_the_perfect_film": "In2GaZn", "atoms_within_4_Å_of_the_defect_or_described_below,_by_their_numbers_in_this_cell,_xyz_in_Å": "the vacant site: 0.00 0.00 0.00; In 15: 0.66 -1.52 1.55; Zn 69: -1.41 1.81 0.86; O 155: -2.33 0.68 -0.31; O 78: -1.60 -1.23 1.79; Ga 30: 1.15 2.31 -0.98; In 17: -0.39 -2.19 -1.65; O 154: 1.70 -1.47 -1.61; O 125: -0.06 2.94 0.26; Ga 31: -2.80 -1.02 0.32; O 102: 2.63 1.53 -0.16; O 138: 2.61 -0.99 1.23; O 107: 0.48 -3.12 0.15; O 92: 0.30 1.91 -2.52; O 142: 0.34 0.02 3.21; Zn 49: 3.25 -0.34 -0.83; O 75: -2.35 -2.28 -0.94; Zn 60: -1.67 0.24 3.21; O 130: -0.86 -1.17 -3.33; Zn 44: -0.23 0.57 -3.72", "nuclei": [{"nucleus": "¹⁷O of atom 138", "is": "the most changed O within 4 Å", "neighbours_(and_how_many_O_each_metal_has)": "In at 2.04 Å (5 O), In at 2.12 Å (6 O), In at 2.23 Å (6 O), Zn at 2.25 Å (5 O)", "from_the_defect_Å": 3.05, "in_the_perfect_film": "In at 2.05 Å (6 O), In at 2.08 Å (6 O), In at 2.15 Å (6 O), Zn at 2.49 Å (5 O)", "moved_from_there_Å": 0.16, "in_the_perfect_film_in_r²SCAN": {"C_Q_MHz": 3.47, "η": 0.67}, "C_Q_MHz": {"r²SCAN": -3.73, "LAK": -3.45, "HSE06": -4.0}, "η": {"r²SCAN": 0.55, "LAK": 0.56, "HSE06": 0.56}}, {"nucleus": "⁶⁷Zn of atom 69", "is": "the most changed metal within 4 Å", "neighbours": "O at 1.87, 1.87 and 1.92 Å; nearest metal Zn at 2.83 Å", "from_the_defect_Å": 2.45, "in_the_perfect_film": "O at 1.92, 1.94, 1.97 and 2.06 Å; nearest metal Ga at 2.63 Å", "moved_from_there_Å": 0.42, "in_the_perfect_film_in_r²SCAN": {"C_Q_MHz": 29.4, "η": 0.34}, "C_Q_MHz": {"r²SCAN": 59.4, "LAK": 60.2, "HSE06": 59.7}, "η": {"r²SCAN": 0.1, "LAK": 0.09, "HSE06": 0.11}}], "other_atoms_within_4_Å": {"columns": "the atom (and its neighbours), its distance from the defect in Å, C_Q in MHz in the perfect film in r²SCAN, the same here in r²SCAN, LAK and HSE06, and η here in r²SCAN", "rows": ["In 15 (5 O, was 6 O) 2.27 83 213 209 229 0.66", "O 155 (InGaZn, was InGaZn2) 2.45 -3.40 4.97 4.63 5.18 0.42", "O 78 (InGaZn2) 2.70 2.94 -1.44 -1.28 -1.59 0.62", "Ga 30 (4 O) 2.76 -14.9 17.7 17.8 18.3 0.87", "In 17 (5 O, was 6 O) 2.77 319 365 359 388 0.36", "O 154 (In2Zn2) 2.77 2.27 1.69 1.57 1.86 0.54", "O 125 (InGaZn) 2.95 4.22 4.44 4.17 4.63 0.14", "Ga 31 (4 O) 3.00 -13.6 13.1 13.0 13.8 0.75", "O 102 (InGaZn2) 3.05 3.46 -4.23 -4.02 -4.43 0.92", "O 107 (In3Zn) 3.16 -2.60 -2.92 -2.79 -3.02 0.74", "O 92 (GaZn2) 3.17 4.65 -4.89 -4.60 -5.10 0.93", "O 142 (In2Zn2) 3.23 1.36 1.62 1.49 1.74 0.56", "Zn 49 (5 O) 3.37 19.6 16.6 17.0 16.9 0.95", "O 75 (InGaZn) 3.40 5.37 5.81 5.39 6.06 0.23", "Zn 60 (4 O) 3.63 -14.5 -16.7 -16.9 -17.2 0.52", "O 130 (InZn2) 3.63 4.42 4.10 3.66 4.36 0.35", "Zn 44 (4 O) 3.77 -21.8 -26.3 -26.6 -27.6 0.34"]}, "run_times": ["r²SCAN ground state, with core levels and field gradients, in VASP, 2 runs (161 to 162 atoms): 559 to 965 s each on 16 vCPUs (AMD EPYC, Intel Xeon).", "LAK ground state, with core levels and field gradients, in VASP (161 atoms): 808 s on 16 vCPUs (AMD EPYC).", "HSE06 ground state, with core levels and field gradients, in VASP (161 atoms): 3,272 s on 16 vCPUs (AMD EPYC)."]}